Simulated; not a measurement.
{"formula": "SrCaBiSbO6", "space_group": "P222", "property": "effective masses", "method": {"name": "r²SCAN without spin–orbit coupling or phonons, as the bare bands' conductivity masses, averaged over each edge's carriers at 300 K", "program": "The DFT code and BoltzTraP2 26.3.1", "known_error": "Without spin–orbit coupling, masses in compounds of Tl, Pb, Bi, Po or At can be far off, and in our tests on two lead chalcogenides were about four times the measured ones or more."}, "notes": ["A carrier's mass is the harmonic mean over directions.", "The distance to the next band is the least at one k-point, among the states within 0.1 eV of the edge.", "Spin–orbit coupling on its heavy atoms can change the masses markedly.", "Coordinates of k are in the reciprocal axes of the conventional cell.", "The remaining notes are on the crystal's structure and ground state.", "With spin–orbit coupling a gap in r²SCAN is usually too narrow, so it needn't be nearer the real one than the gap without."], "caution": "The crystal's structure or ground state is in some doubt; see the notes after the results.", "structure": {"cell": {"a": 8.337, "b": 8.335, "c": 8.292}, "sites": [["Sr", "1a", 0, 0, 0], ["Sr", "1b", 0.5, 0, 0], ["Sr", "1d", 0, 0, 0.5], ["Sr", "1h", 0.5, 0.5, 0.5], ["Ca", "1c", 0, 0.5, 0], ["Ca", "1e", 0.5, 0.5, 0], ["Ca", "1f", 0.5, 0, 0.5], ["Ca", "1g", 0, 0.5, 0.5], ["Bi", "4u", 0.2501, 0.2544, 0.7489], ["Sb", "4u", 0.2487, 0.2557, 0.2508], ["O", "4u", 0.0174, 0.2273, 0.3042], ["O", "4u", 0.2224, 0.4846, 0.3172], ["O", "4u", 0.3098, 0.2023, 0.4783], ["O", "4u", 0.1927, 0.3051, 0.022], ["O", "4u", 0.2662, 0.0251, 0.1939], ["O", "4u", 0.4777, 0.2971, 0.1966]], "relaxed_in": "r²SCAN", "starting_structure": "a calculated one from the Materials Project"}, "values": {"electron_mass_mₑ": 0.54, "electron_masses_by_direction_mₑ": {"along a": 0.5, "along b": 0.51, "along c": 0.63}, "electron_density_of_states_mass_mₑ": 0.63, "effective_density_of_conduction_states_at_300_K_per_cm3": 1.2e+19, "conduction_bottom_at": "zone-boundary point k = (0.5, 0.5, 0.5)", "distance_to_the_next_conduction_band_eV": 0.01, "hole_mass_mₑ": 1.3, "hole_masses_by_direction_mₑ": {"along a": 0.87, "along b": 0.96, "along c": 4.9}, "hole_density_of_states_mass_mₑ": 2.2, "effective_density_of_valence_states_at_300_K_per_cm3": 8.2e+19, "valence_top_at": "Γ", "distance_to_the_next_valence_band_eV": 0.01}, "ground_state": {"method": "r²SCAN", "program": "dft", "energy_above_hull_meV_per_atom": 69, "magnetic_order": "none"}, "notes_on_the_results": {"notes": ["The remaining notes are on the crystal's structure and ground state.", "The crystal's relaxation moved far from the starting structure.", "Learned potentials relaxed some other structures of this formula and put them higher, and DFT didn't calculate them, so one may still be lower.", "The ground state's band edges weren't searched for again with spin–orbit coupling, so its gap with that may be too wide.", "Without spin–orbit coupling, a wide gap in r²SCAN of an oxide of Bi is typically within about 10% of the measured edge of absorption."]}, "run_times": {"this_property": ["r²SCAN single point with band energies, 6 runs (40 atoms, 3×3×3 k-mesh): from 32 s (bands at 26 k-points) to 9.6 min (bands at 320 k-points) on 16 vCPUs (Intel Xeon), summing to 23 min.", "BoltzTraP2, band interpolation and Boltzmann transport (40 atoms, 7 bands, 427 irreducible k-points): 6 s on 4 vCPUs (AMD EPYC).", "Together these used 6.1 vCPU-hours."]}}